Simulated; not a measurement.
{"formula": "Ba2WMoO8", "space_group": "I-4", "property": "electronic permittivity and Born charges", "method": {"name": "HSE06 perturbation theory, with the ions held, on the structure from r²SCAN", "program": "dft", "known_error": "In our tests of HSE06 on 19 crystals without moments, the electronic permittivity was typically 2% from the measured one, and at worst 35% too low."}, "notes": ["The indices and the reflectance, at normal incidence, hold well below the gap and above the vibrations, and the polarisability is by Clausius and Mossotti's relation. A single permittivity is a mean over directions, and the single index and the reflectance follow from the mean electronic permittivity. The principal indices are listed lowest first, and the birefringence is their spread.", "Tensors have x along a and y in the plane of a and b, and a Born tensor is that of the atom at its site's listed position, with a row for each direction of the field. An element's sites are numbered in the structure's order.", "The structure's stability wasn't tested in HSE06.", "The values leave out spin–orbit coupling.", "The remaining notes are on the crystal's structure and ground state.", "In a wide-gap oxide of Ti, V, Nb, Ta, Mo or W, the gap in r²SCAN is typically 0 to 15% below the measured edge of absorption, by our tests."], "values": {"electronic_permittivity": 3.22, "refractive_index": 1.79, "principal_refractive_indices": [1.791, 1.795, 1.795], "birefringence": 0.004, "reflectance_below_the_gap": 0.081, "electronic_polarisability_Å3_per_formula_unit": 20.5, "electronic_permittivity_tensor": [[3.22, 0, 0], [0, 3.22, 0], [0, 0, 3.21]], "born_charges_e": [{"site": "Ba1", "mean": 3.02, "tensor": [[3.03, -0.12, 0], [0.12, 3.03, 0], [0, 0, 3.0]]}, {"site": "Ba2", "mean": 3.0, "tensor": [[3.04, -0.08, 0], [0.08, 3.04, 0], [0, 0, 2.93]]}, {"site": "W", "mean": 4.15, "tensor": [[4.1, 0.15, 0], [-0.15, 4.1, 0], [0, 0, 4.24]]}, {"site": "Mo", "mean": 4.21, "tensor": [[4.19, 0.09, 0], [-0.09, 4.19, 0], [0, 0, 4.25]]}, {"site": "O1", "mean": -1.81, "tensor": [[-1.39, 0.77, -0.47], [0.77, -2.23, 0.97], [-0.42, 1.0, -1.81]]}, {"site": "O2", "mean": -1.78, "tensor": [[-1.39, 0.71, 0.42], [0.73, -2.17, -0.91], [0.37, -0.93, -1.79]]}]}, "structure": {"cell": {"a": 5.63, "c": 12.722}, "sites": [["Ba", "2a", 0, 0, 0], ["Ba", "2c", 0, 0.5, 0.25], ["W", "2b", 0, 0, 0.5], ["Mo", "2d", 0, 0.5, 0.75], ["O", "8g", 0.1229, 0.2697, 0.8279], ["O", "8g", 0.1229, 0.7676, 0.4218]], "relaxed_in": "r²SCAN", "starting_structure": "a guess, made by putting other elements into another crystal's structure, and relaxing or resizing it with learned potentials"}, "ground_state": {"method": "r²SCAN", "program": "dft", "energy_above_hull_meV_per_atom": 0, "magnetic_order": "none"}, "run_times": {"this_property": ["HSE06 single point (12 atoms, 16 k-points): 8 s on 16 vCPUs (AMD EPYC).", "HSE06 DFPT permittivity and Born charges with their ground state (12 atoms, 16 k-points, further k-points of its own for the field's response): 30 s on 16 vCPUs (Intel Xeon).", "Together these used 10 vCPU-minutes."]}}